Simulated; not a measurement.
{"formula": "ScMg3Pd2", "space_group": "Fd-3m", "property": "electric field gradients and quadrupole couplings", "method": {"name": "r²SCAN", "program": "our DFT code", "known_error": "In our tests on 74 crystals, 83 quadrupole couplings of various elements lay typically 10% from the measured ones, and within 25% four times in five, though small ones can be far off."}, "notes": ["The gradients are for atoms at rest. Vzz is the tensor's principal value of largest size. A coupling is the size of eQVzz/h, for the isotope's tabulated quadrupole moment Q (Stone, IAEA, INDC(NDS)-0833, 2021).", "The gradient at Pd is what is left of large parts that cancel. In our repeats of gradients over 0.3 × 10²¹ V/m² that passed our other checks, our DFT code's and VASP's sizes differed by over a quarter at 3 of 36 sites of Pd and 12 of 55 of Pt."], "caution": "Some of these results are doubtful; see the notes after them.", "values": {"sites": {"Sc": {"Vzz_1e21_V_per_m2": -2.17, "asymmetry": 0.0, "Vzz_axis": "along ⟨111⟩", "isotope": "45Sc", "quadrupole_coupling_size_MHz": 11.5, "highest_NQR_line_MHz": 2.47}, "Mg": {"Vzz_1e21_V_per_m2": -1.7, "asymmetry": 0.39, "isotope": "25Mg", "quadrupole_coupling_size_MHz": 8.18, "highest_NQR_line_MHz": 2.38}, "Pd": {"Vzz_1e21_V_per_m2": -5.63, "asymmetry": 0.0, "isotope": "105Pd", "quadrupole_coupling_size_MHz": 89.8, "highest_NQR_line_MHz": 26.9}}}, "structure": {"origin_choice": 2, "cell": {"a": 12.214}, "sites": [["Sc", "16c", 0, 0, 0], ["Mg", "48f", 0.436, 0.125, 0.125], ["Pd", "32e", 0.2162, 0.2162, 0.2162]], "relaxed_in": "r²SCAN", "starting_structure": "a guess, made by putting other elements into another crystal's structure, and relaxing or resizing it with learned potentials"}, "ground_state": {"method": "r²SCAN", "program": "our DFT code", "energy_above_hull_meV_per_atom": 0, "magnetic_order": "none"}, "notes_on_the_results": {"notes": ["Among the atoms of Sc, Vzz lies along 4 different directions.", "At Mg and Pd, a coarser mesh of k-points may change the gradient by up to a quarter, or by 0.04 × 10²¹ V/m² where it is small.", "The remaining notes are on the crystal's structure and ground state.", "Learned potentials relaxed some other structures of this formula and put them higher, and DFT didn't calculate them, so one may still be lower."]}, "run_times": {"this_property": ["Our DFT code, r²SCAN single point with electric field gradients (24 atoms, 432 k-points): 11 s on 16 vCPUs (AMD EPYC).", "Our DFT code, r²SCAN single point with electric field gradients (24 atoms, 6×6×6 k-mesh): 52 s on 4 vCPUs (Intel Xeon).", "Together these used 6.4 vCPU-minutes."]}}